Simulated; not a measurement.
{"material": "amorphous Al₀.₈Nd₀.₂O₁.₅ on GaN", "family": "amorphous insulators on GaN and silicon carbide", "design": {"channel": "GaN", "host": "Al", "guest": "Nd", "share": 0.2, "nitrogen": 0}, "what": "one periodic stack of amorphous Al₀.₈Nd₀.₂O₁.₅ and GaN(0001), with two interfaces", "formula": "Al40Ga120Nd10H18N120O84", "method": "Quenched from the melt with the learned potential PET-MAD, and partly relaxed in r²SCAN (our DFT code) with the channel's inner planes held. The barriers use this stack's line-up, HSE06 edges for the channel, and dielectric-dependent PBE0 edges for the vibrating glass. The channel is two mirrored halves, whose backs are capped with hydrogen and face each other across a gap.", "check_against_measurements": {"summary": "Barriers for holes were compared with 18 photoemission values from three groups, mostly of simple oxides on GaN. A change of insulator within one group's values was 0.63 eV off, against 1.03 eV for predicting no change, but among the metal oxides alone it was hardly better than predicting no change. Barriers for electrons failed the same check (1.6 eV off, no better than no change), and oxynitrides, the interface's own dipole and the other properties are unchecked.", "properties": {"barrier for holes": {"bar": "missed, with an error in a change of 0.63 eV, where 0.5 was allowed and predicting no change gives 1.03", "least_change_taken_as_resolved": "0.65 eV"}}, "failed": {"barrier for electrons": "an error in a change of 1.63 eV, against a bar of 0.50 and 1.60 for predicting no change"}}, "known_limit": "Against 12 measured cases on GaN and SiC, ten of this method's conduction edges were within about 0.8 eV, as often high as low. MgO's was about 3 eV too low, and that of an oxide of Al and Ti 1.5 eV too high. So a change in the barrier for electrons between insulators was no better than predicting none. Where our DFT code holds a lanthanide's 4f shell in the core, it uses pslibrary's PAW files with an added f projector. That projector was set by agreement with VASP, so a repeat in VASP isn't wholly independent.", "caveats": ["The learned potential treated Nd as La. DFT has Nd with its 4f shell in the core, so the edges leave out any 4f levels.", "By our own rule, a cell is partly crystallised if its cations' strongest Bragg peak is over half a perfect crystal's. Glassy ones have 0.15 to 0.4 of it, and some lie between.", "The hybrid's gaps of these glasses can miss those of real films by about 2 eV either way. Silica's is 9.9 eV against a measured 8.9 (Afanas'ev and Stesmans, 2000), and MgO's barriers on GaN are 2.3 eV for holes and 0.1 for electrons, against a measured 1.2 and 2.8 (Supardan and colleagues, 2019)."], "against_photoemission": "This very pair wasn't compared. In the check's Al₂O₃ on GaN, the insulator's conduction edge over the channel's valence edge is 0.13 eV above the median of 3 series of measurements (whose values span 0.8 eV), and the barrier for holes is within 0.1 eV of the median of 2 series of measurements (whose values span 0.8 eV). This design may miss by another amount.", "quench_ps": 13.8, "partly_crystallised": false, "strongest_bragg_peak_of_the_cations": 0.163, "barriers_ev": {"electrons": 2.161, "holes": 1.408}, "r2scan_gap_at_one_k_point_ev": 2.334, "largest_force_left_ev_angstrom": 0.04, "structure_from_learned_potential": {"lattice_angstrom": [[9.567, 5.524, 0.0], [-9.567, 5.524, 0.0], [0.0, 0.0, 47.306]], "sites_fractional": [["Ga", 0.0032, 0.5032, 0.5922], ["Ga", 0.1704, 0.8429, 0.5936], ["Ga", 0.9946, 0.9997, 0.5925], ["Ga", 0.1659, 0.3341, 0.5895], ["Ga", 0.3355, 0.671, 0.5922], ["Ga", 0.3324, 0.1756, 0.5921], ["Ga", 0.4953, 0.4989, 0.5952], ["Ga", 0.6634, 0.8335, 0.5948], ["Ga", 0.4993, 0.0034, 0.5913], ["Ga", 0.6739, 0.3378, 0.5959], ["Ga", 0.8381, 0.6689, 0.5949], ["Ga", 0.8371, 0.1678, 0.5922], ["N", 0.1684, 0.6739, 0.5804], ["N", 0.3328, 0.0073, 0.5789], ["N", 0.1622, 0.1651, 0.5786], ["N", 0.3341, 0.5028, 0.5784], ["N", 0.4991, 0.8365, 0.5789], ["N", 0.5061, 0.3383, 0.581], ["N", 0.668, 0.6649, 0.5818], ["N", 0.8287, 0.997, 0.579], ["N", 0.6702, 0.1712, 0.5802], ["N", 0.8367, 0.5038, 0.5802], ["N", 0.0002, 0.8351, 0.5801], ["N", 0.9999, 0.3371, 0.5783], ["Ga", 0.1672, 0.668, 0.5384], ["Ga", 0.333, 0.0007, 0.5379], ["Ga", 0.166, 0.1657, 0.5375], ["Ga", 0.3345, 0.5009, 0.5377], ["Ga", 0.5004, 0.8337, 0.538], ["Ga", 0.5018, 0.3348, 0.539], ["Ga", 0.6669, 0.6663, 0.5395], ["Ga", 0.8321, 0.999, 0.5381], ["Ga", 0.6674, 0.168, 0.5386], ["Ga", 0.8332, 0.5005, 0.5387], ["Ga", 0.9998, 0.8331, 0.5385], ["Ga", 0.9995, 0.3337, 0.5375], ["N", 0.0, 0.5, 0.5247], ["N", 0.1667, 0.8333, 0.5247], ["N", 0.0, 0.0, 0.5247], ["N", 0.1667, 0.3333, 0.5247], ["N", 0.3333, 0.6667, 0.5247], ["N", 0.3333, 0.1667, 0.5247], ["N", 0.5, 0.5, 0.5247], ["N", 0.6667, 0.8333, 0.5247], ["N", 0.5, 0.0, 0.5247], ["N", 0.6667, 0.3333, 0.5247], ["N", 0.8333, 0.6667, 0.5247], ["N", 0.8333, 0.1667, 0.5247], ["Ga", 0.0, 0.5, 0.4833], ["Ga", 0.1667, 0.8333, 0.4833], ["Ga", 0.0, 0.0, 0.4833], ["Ga", 0.1667, 0.3333, 0.4833], ["Ga", 0.3333, 0.6667, 0.4833], ["Ga", 0.3333, 0.1667, 0.4833], ["Ga", 0.5, 0.5, 0.4833], ["Ga", 0.6667, 0.8333, 0.4833], ["Ga", 0.5, 0.0, 0.4833], ["Ga", 0.6667, 0.3333, 0.4833], ["Ga", 0.8333, 0.6667, 0.4833], ["Ga", 0.8333, 0.1667, 0.4833], ["N", 0.1667, 0.6667, 0.4698], ["N", 0.3333, 1.0, 0.4698], ["N", 0.1667, 0.1667, 0.4698], ["N", 0.3333, 0.5, 0.4698], ["N", 0.5, 0.8333, 0.4698], ["N", 0.5, 0.3333, 0.4698], ["N", 0.6667, 0.6667, 0.4698], ["N", 0.8333, 1.0, 0.4698], ["N", 0.6667, 0.1667, 0.4698], ["N", 0.8333, 0.5, 0.4698], ["N", 0.0, 0.8333, 0.4698], ["N", 1.0, 0.3333, 0.4698], ["Ga", 0.1667, 0.6667, 0.4284], ["Ga", 0.3333, 1.0, 0.4284], ["Ga", 0.1667, 0.1667, 0.4284], ["Ga", 0.3333, 0.5, 0.4284], ["Ga", 0.5, 0.8333, 0.4284], ["Ga", 0.5, 0.3333, 0.4284], ["Ga", 0.6667, 0.6667, 0.4284], ["Ga", 0.8333, 1.0, 0.4284], ["Ga", 0.6667, 0.1667, 0.4284], ["Ga", 0.8333, 0.5, 0.4284], ["Ga", 0.0, 0.8333, 0.4284], ["Ga", 1.0, 0.3333, 0.4284], ["N", 0.0, 0.5, 0.4149], ["N", 0.1667, 0.8333, 0.4149], ["N", 0.0, 0.0, 0.4149], ["N", 0.1667, 0.3333, 0.4149], ["N", 0.3333, 0.6667, 0.4149], ["N", 0.3333, 0.1667, 0.4149], ["N", 0.5, 0.5, 0.4149], ["N", 0.6667, 0.8333, 0.4149], ["N", 0.5, 0.0, 0.4149], ["N", 0.6667, 0.3333, 0.4149], ["N", 0.8333, 0.6667, 0.4149], ["N", 0.8333, 0.1667, 0.4149], ["Ga", 0.0, 0.5, 0.3735], ["Ga", 0.1667, 0.8333, 0.3735], ["Ga", 0.0, 0.0, 0.3735], ["Ga", 0.1667, 0.3333, 0.3735], ["Ga", 0.3333, 0.6667, 0.3735], ["Ga", 0.3333, 0.1667, 0.3735], ["Ga", 0.5, 0.5, 0.3735], ["Ga", 0.6667, 0.8333, 0.3735], ["Ga", 0.5, 0.0, 0.3735], ["Ga", 0.6667, 0.3333, 0.3735], ["Ga", 0.8333, 0.6667, 0.3735], ["Ga", 0.8333, 0.1667, 0.3735], ["N", 0.1667, 0.6667, 0.36], ["N", 0.3333, 1.0, 0.36], ["N", 0.1667, 0.1667, 0.36], ["N", 0.3333, 0.5, 0.36], ["N", 0.5, 0.8333, 0.36], ["N", 0.5, 0.3333, 0.36], ["N", 0.6667, 0.6667, 0.36], ["N", 0.8333, 1.0, 0.36], ["N", 0.6667, 0.1667, 0.36], ["N", 0.8333, 0.5, 0.36], ["N", 0.0, 0.8333, 0.36], ["N", 1.0, 0.3333, 0.36], ["H", 0.3333, 1.0, 0.3384], ["H", 0.1667, 0.1667, 0.3384], ["H", 0.3333, 0.5, 0.3384], ["H", 0.5, 0.8333, 0.3384], ["H", 0.6667, 0.6667, 0.3384], ["H", 0.6667, 0.1667, 0.3384], ["H", 0.8333, 0.5, 0.3384], ["H", 0.0, 0.8333, 0.3384], ["H", 1.0, 0.3333, 0.3384], ["Ga", 0.9952, 0.5001, 0.9976], ["Ga", 0.1733, 0.832, 0.9978], ["Ga", 0.0015, 0.9922, 0.9984], ["Ga", 0.1611, 0.3293, 0.0011], ["Ga", 0.3336, 0.6645, 0.0031], ["Ga", 0.3318, 0.1627, 0.0031], ["Ga", 0.4978, 0.4982, 0.0015], ["Ga", 0.6703, 0.8347, 0.9988], ["Ga", 0.5025, 0.9996, 0.001], ["Ga", 0.6622, 0.3325, 0.0011], ["Ga", 0.8333, 0.668, 0.0014], ["Ga", 0.8396, 0.1669, 0.0003], ["N", 0.1637, 0.6624, 0.0127], ["N", 0.3351, 0.9963, 0.0143], ["N", 0.1632, 0.164, 0.0134], ["N", 0.3297, 0.4955, 0.0142], ["N", 0.5024, 0.8323, 0.014], ["N", 0.4987, 0.3332, 0.015], ["N", 0.6636, 0.6666, 0.0134], ["N", 0.8377, 0.9992, 0.0134], ["N", 0.6697, 0.1677, 0.0124], ["N", 0.8303, 0.4977, 0.0137], ["N", 0.0058, 0.829, 0.0135], ["N", 0.9985, 0.3366, 0.0132], ["Ga", 0.165, 0.6662, 0.0545], ["Ga", 0.333, 0.9983, 0.0553], ["Ga", 0.1652, 0.1658, 0.055], ["Ga", 0.3328, 0.499, 0.0556], ["Ga", 0.5013, 0.8335, 0.0552], ["Ga", 0.5003, 0.3337, 0.0558], ["Ga", 0.6664, 0.6673, 0.0549], ["Ga", 0.8343, 0.9996, 0.0546], ["Ga", 0.6674, 0.1669, 0.0548], ["Ga", 0.8336, 0.4999, 0.0549], ["Ga", 0.0016, 0.8332, 0.0546], ["Ga", 0.9996, 0.3345, 0.0548], ["N", 0.0, 0.5, 0.0684], ["N", 0.1667, 0.8333, 0.0684], ["N", 0.0, 0.0, 0.0684], ["N", 0.1667, 0.3333, 0.0684], ["N", 0.3333, 0.6667, 0.0684], ["N", 0.3333, 0.1667, 0.0684], ["N", 0.5, 0.5, 0.0684], ["N", 0.6667, 0.8333, 0.0684], ["N", 0.5, 0.0, 0.0684], ["N", 0.6667, 0.3333, 0.0684], ["N", 0.8333, 0.6667, 0.0684], ["N", 0.8333, 0.1667, 0.0684], ["Ga", 0.0, 0.5, 0.1098], ["Ga", 0.1667, 0.8333, 0.1098], ["Ga", 0.0, 0.0, 0.1098], ["Ga", 0.1667, 0.3333, 0.1098], ["Ga", 0.3333, 0.6667, 0.1098], ["Ga", 0.3333, 0.1667, 0.1098], ["Ga", 0.5, 0.5, 0.1098], ["Ga", 0.6667, 0.8333, 0.1098], ["Ga", 0.5, 0.0, 0.1098], ["Ga", 0.6667, 0.3333, 0.1098], ["Ga", 0.8333, 0.6667, 0.1098], ["Ga", 0.8333, 0.1667, 0.1098], ["N", 0.1667, 0.6667, 0.1233], ["N", 0.3333, 1.0, 0.1233], ["N", 0.1667, 0.1667, 0.1233], ["N", 0.3333, 0.5, 0.1233], ["N", 0.5, 0.8333, 0.1233], ["N", 0.5, 0.3333, 0.1233], ["N", 0.6667, 0.6667, 0.1233], ["N", 0.8333, 1.0, 0.1233], ["N", 0.6667, 0.1667, 0.1233], ["N", 0.8333, 0.5, 0.1233], ["N", 0.0, 0.8333, 0.1233], ["N", 1.0, 0.3333, 0.1233], ["Ga", 0.1667, 0.6667, 0.1647], ["Ga", 0.3333, 1.0, 0.1647], ["Ga", 0.1667, 0.1667, 0.1647], ["Ga", 0.3333, 0.5, 0.1647], ["Ga", 0.5, 0.8333, 0.1647], ["Ga", 0.5, 0.3333, 0.1647], ["Ga", 0.6667, 0.6667, 0.1647], ["Ga", 0.8333, 1.0, 0.1647], ["Ga", 0.6667, 0.1667, 0.1647], ["Ga", 0.8333, 0.5, 0.1647], ["Ga", 0.0, 0.8333, 0.1647], ["Ga", 1.0, 0.3333, 0.1647], ["N", 0.0, 0.5, 0.1782], ["N", 0.1667, 0.8333, 0.1782], ["N", 0.0, 0.0, 0.1782], ["N", 0.1667, 0.3333, 0.1782], ["N", 0.3333, 0.6667, 0.1782], ["N", 0.3333, 0.1667, 0.1782], ["N", 0.5, 0.5, 0.1782], ["N", 0.6667, 0.8333, 0.1782], ["N", 0.5, 0.0, 0.1782], ["N", 0.6667, 0.3333, 0.1782], ["N", 0.8333, 0.6667, 0.1782], ["N", 0.8333, 0.1667, 0.1782], ["Ga", 0.0, 0.5, 0.2196], ["Ga", 0.1667, 0.8333, 0.2196], ["Ga", 0.0, 0.0, 0.2196], ["Ga", 0.1667, 0.3333, 0.2196], ["Ga", 0.3333, 0.6667, 0.2196], ["Ga", 0.3333, 0.1667, 0.2196], ["Ga", 0.5, 0.5, 0.2196], ["Ga", 0.6667, 0.8333, 0.2196], ["Ga", 0.5, 0.0, 0.2196], ["Ga", 0.6667, 0.3333, 0.2196], ["Ga", 0.8333, 0.6667, 0.2196], ["Ga", 0.8333, 0.1667, 0.2196], ["N", 0.1667, 0.6667, 0.2331], ["N", 0.3333, 1.0, 0.2331], ["N", 0.1667, 0.1667, 0.2331], ["N", 0.3333, 0.5, 0.2331], ["N", 0.5, 0.8333, 0.2331], ["N", 0.5, 0.3333, 0.2331], ["N", 0.6667, 0.6667, 0.2331], ["N", 0.8333, 1.0, 0.2331], ["N", 0.6667, 0.1667, 0.2331], ["N", 0.8333, 0.5, 0.2331], ["N", 0.0, 0.8333, 0.2331], ["N", 1.0, 0.3333, 0.2331], ["H", 0.3333, 1.0, 0.2547], ["H", 0.1667, 0.1667, 0.2547], ["H", 0.3333, 0.5, 0.2547], ["H", 0.5, 0.8333, 0.2547], ["H", 0.6667, 0.6667, 0.2547], ["H", 0.6667, 0.1667, 0.2547], ["H", 0.8333, 0.5, 0.2547], ["H", 0.0, 0.8333, 0.2547], ["H", 1.0, 0.3333, 0.2547], ["O", 0.1342, 0.1752, 0.6709], ["O", 0.1512, 0.6129, 0.7087], ["O", 0.1359, 0.7367, 0.8039], ["O", 0.8075, 0.5353, 0.9129], ["Al", 0.4485, 0.6697, 0.9012], ["Al", 0.7372, 0.4767, 0.8783], ["Al", 0.6922, 0.0114, 0.9469], ["O", 0.0321, 0.8917, 0.6834], ["Nd", 0.0354, 0.7644, 0.8486], ["Al", 0.3459, 0.0472, 0.6437], ["Al", 0.1088, 0.1062, 0.8096], ["O", 0.9953, 0.0677, 0.7268], ["Al", 0.4183, 0.22, 0.6988], ["Al", 0.848, 0.1384, 0.7863], ["Al", 0.1076, 0.3773, 0.8144], ["O", 0.6831, 0.0203, 0.8051], ["O", 0.573, 0.1033, 0.7627], ["Al", 0.3068, 0.6478, 0.8475], ["O", 0.0692, 0.1426, 0.9183], ["O", 0.4993, 0.6601, 0.6831], ["Al", 0.5667, 0.0894, 0.8006], ["O", 0.4483, 0.4886, 0.6336], ["O", 0.0309, 0.6622, 0.7473], ["Al", 0.5296, 0.9507, 0.7343], ["Al", 0.3065, 0.7878, 0.7957], ["Al", 0.4852, 0.66, 0.6473], ["Nd", 0.8053, 0.4374, 0.8075], ["O", 0.26, 0.1204, 0.7166], ["O", 0.4492, 0.461, 0.9622], ["O", 0.7023, 0.0403, 0.9117], ["Nd", 0.3352, 0.0867, 0.7601], ["O", 0.5735, 0.8267, 0.7415], ["O", 0.4468, 0.6438, 0.8644], ["Al", 0.8739, 0.5114, 0.6495], ["O", 0.4041, 0.8034, 0.9122], ["O", 0.9127, 0.1023, 0.8637], ["Nd", 0.0575, 0.5842, 0.9076], ["O", 0.0165, 0.9578, 0.9615], ["O", 0.2526, 0.7525, 0.8658], ["O", 0.3495, 0.9011, 0.7325], ["Al", 0.1684, 0.4908, 0.6429], ["Al", 0.3139, 0.4921, 0.9497], ["O", 0.5425, 0.273, 0.7265], ["O", 0.8967, 0.5192, 0.8608], ["Al", 0.6348, 0.7153, 0.7522], ["Al", 0.0139, 0.7454, 0.779], ["O", 0.8109, 0.7987, 0.7574], ["Al", 0.3765, 0.8235, 0.9487], ["O", 0.4371, 0.1135, 0.675], ["O", 0.5257, 0.9777, 0.9617], ["O", 0.405, 0.2758, 0.9151], ["O", 0.3265, 0.1912, 0.6316], ["O", 0.3603, 0.2726, 0.8584], ["Al", 0.4653, 0.524, 0.7045], ["O", 0.9877, 0.3373, 0.9084], ["O", 0.0214, 0.5048, 0.6328], ["O", 0.701, 0.8284, 0.8404], ["O", 0.3233, 0.4975, 0.7293], ["O", 0.5114, 0.6097, 0.7782], ["Al", 0.6909, 0.2217, 0.7373], ["Al", 0.9566, 0.5079, 0.7189], ["Al", 0.004, 0.2394, 0.9366], ["O", 0.6942, 0.8624, 0.9601], ["Nd", 0.6746, 0.1402, 0.6613], ["O", 0.2332, 0.8389, 0.9598], ["O", 0.5984, 0.3995, 0.7804], ["O", 0.958, 0.5036, 0.9588], ["O", 0.1808, 0.8956, 0.6329], ["O", 0.6187, 0.7038, 0.9042], ["O", 0.63, 0.2314, 0.8224], ["O", 0.8739, 0.1245, 0.6824], ["O", 0.3219, 0.644, 0.6316], ["Al", 0.1811, 0.4716, 0.7076], ["O", 0.3555, 0.1655, 0.9653], ["O", 0.2778, 0.1824, 0.7956], ["Al", 0.3462, 0.5631, 0.7653], ["O", 0.8576, 0.1599, 0.6303], ["O", 0.6041, 0.5609, 0.7291], ["O", 0.6208, 0.8079, 0.6317], ["O", 0.4091, 0.7477, 0.8182], ["O", 0.6289, 0.2972, 0.8823], ["Al", 0.3997, 0.9043, 0.8808], ["Nd", 0.7608, 0.1779, 0.8751], ["Al", 0.8024, 0.5022, 0.949], ["O", 0.2424, 0.4416, 0.7902], ["Al", 0.9552, 0.959, 0.7575], ["O", 0.8208, 0.1639, 0.7501], ["O", 0.0073, 0.3593, 0.7187], ["O", 0.2886, 0.6877, 0.7649], ["Al", 0.6391, 0.4357, 0.7447], ["O", 0.5442, 0.9568, 0.8584], ["O", 0.1573, 0.4872, 0.8444], ["Al", 0.2111, 0.7311, 0.7363], ["O", 0.8944, 0.6767, 0.6347], ["O", 0.7943, 0.4107, 0.7414], ["O", 0.6371, 0.0916, 0.7107], ["Nd", 0.2024, 0.0209, 0.929], ["O", 0.8528, 0.8027, 0.8747], ["O", 0.8792, 0.4912, 0.6856], ["Al", 0.4734, 0.3212, 0.9486], ["O", 0.066, 0.795, 0.9055], ["Al", 0.9735, 0.1285, 0.6517], ["Al", 0.2943, 0.3245, 0.6533], ["Nd", 0.8442, 0.8108, 0.9267], ["O", 0.221, 0.4474, 0.6739], ["O", 0.9721, 0.9809, 0.632], ["O", 0.028, 0.9638, 0.8329], ["Nd", 0.1622, 0.2868, 0.8781], ["O", 0.8077, 0.6505, 0.9631], ["O", 0.3904, 0.967, 0.7995], ["O", 0.852, 0.1593, 0.9605], ["O", 0.7255, 0.3621, 0.6342], ["O", 0.1338, 0.2494, 0.8295], ["Al", 0.1013, 0.0539, 0.6988], ["O", 0.1505, 0.3522, 0.9612], ["O", 0.9319, 0.3044, 0.8031], ["Nd", 0.436, 0.3988, 0.8146], ["O", 0.4805, 0.0228, 0.6292], ["O", 0.0873, 0.9232, 0.7686], ["O", 0.3703, 0.0396, 0.8894], ["Al", 0.6591, 0.6948, 0.8673], ["O", 0.348, 0.6598, 0.963], ["O", 0.6435, 0.3576, 0.961], ["O", 0.4123, 0.3651, 0.6851], ["O", 0.9655, 0.0739, 0.7856], ["O", 0.1552, 0.3306, 0.6287], ["O", 0.8836, 0.6675, 0.8047], ["Al", 0.5822, 0.8786, 0.83], ["Al", 0.0121, 0.855, 0.6481], ["Al", 0.8806, 0.9423, 0.852], ["O", 0.3058, 0.5152, 0.9137], ["Al", 0.915, 0.1706, 0.7182], ["Al", 0.4472, 0.2245, 0.8829], ["O", 0.6471, 0.5375, 0.8569]]}, "structure_after_r2scan": {"lattice_angstrom": [[9.567, 5.524, 0.0], [-9.567, 5.524, 0.0], [0.0, 0.0, 47.306]], "sites_fractional": [["Ga", 0.0038, 0.5035, 0.5925], ["Ga", 0.1719, 0.8443, 0.594], ["Ga", 0.9956, 0.001, 0.5929], ["Ga", 0.1655, 0.3339, 0.5902], ["Ga", 0.3362, 0.6711, 0.5925], ["Ga", 0.3335, 0.1758, 0.5927], ["Ga", 0.4957, 0.4989, 0.5955], ["Ga", 0.6641, 0.8327, 0.5946], ["Ga", 0.5016, 0.0048, 0.592], ["Ga", 0.675, 0.3386, 0.5961], ["Ga", 0.8394, 0.67, 0.595], ["Ga", 0.8362, 0.1673, 0.5925], ["N", 0.1692, 0.6746, 0.5806], ["N", 0.3346, 0.008, 0.5792], ["N", 0.1638, 0.1664, 0.5789], ["N", 0.3339, 0.5024, 0.5787], ["N", 0.4996, 0.8371, 0.5792], ["N", 0.5068, 0.3386, 0.5812], ["N", 0.6686, 0.664, 0.5816], ["N", 0.8295, 0.9973, 0.5791], ["N", 0.671, 0.1724, 0.5801], ["N", 0.8379, 0.5047, 0.5804], ["N", 0.0017, 0.8364, 0.5803], ["N", 0.0002, 0.3372, 0.5786], ["Ga", 0.1673, 0.6682, 0.5386], ["Ga", 0.3333, 0.0009, 0.5382], ["Ga", 0.1662, 0.166, 0.5378], ["Ga", 0.3343, 0.5007, 0.538], ["Ga", 0.5003, 0.834, 0.5383], ["Ga", 0.5019, 0.3349, 0.5392], ["Ga", 0.667, 0.666, 0.5395], ["Ga", 0.8323, 0.999, 0.5383], ["Ga", 0.6675, 0.1681, 0.5387], ["Ga", 0.8334, 0.5006, 0.5388], ["Ga", 1.0, 0.8334, 0.5387], ["Ga", 0.9996, 0.3337, 0.5377], ["N", 0.0, 0.5, 0.5247], ["N", 0.1667, 0.8333, 0.5247], ["N", 0.0, 0.0, 0.5247], ["N", 0.1667, 0.3333, 0.5247], ["N", 0.3333, 0.6667, 0.5247], ["N", 0.3333, 0.1667, 0.5247], ["N", 0.5, 0.5, 0.5247], ["N", 0.6667, 0.8333, 0.5247], ["N", 0.5, 0.0, 0.5247], ["N", 0.6667, 0.3333, 0.5247], ["N", 0.8333, 0.6667, 0.5247], ["N", 0.8333, 0.1667, 0.5247], ["Ga", 0.0, 0.5, 0.4833], ["Ga", 0.1667, 0.8333, 0.4833], ["Ga", 0.0, 0.0, 0.4833], ["Ga", 0.1667, 0.3333, 0.4833], ["Ga", 0.3333, 0.6667, 0.4833], ["Ga", 0.3333, 0.1667, 0.4833], ["Ga", 0.5, 0.5, 0.4833], ["Ga", 0.6667, 0.8333, 0.4833], ["Ga", 0.5, 0.0, 0.4833], ["Ga", 0.6667, 0.3333, 0.4833], ["Ga", 0.8333, 0.6667, 0.4833], ["Ga", 0.8333, 0.1667, 0.4833], ["N", 0.1667, 0.6667, 0.4698], ["N", 0.3333, 1.0, 0.4698], ["N", 0.1667, 0.1667, 0.4698], ["N", 0.3333, 0.5, 0.4698], ["N", 0.5, 0.8333, 0.4698], ["N", 0.5, 0.3333, 0.4698], ["N", 0.6667, 0.6667, 0.4698], ["N", 0.8333, 1.0, 0.4698], ["N", 0.6667, 0.1667, 0.4698], ["N", 0.8333, 0.5, 0.4698], ["N", 0.0, 0.8333, 0.4698], ["N", 1.0, 0.3333, 0.4698], ["Ga", 0.1667, 0.6667, 0.4284], ["Ga", 0.3333, 1.0, 0.4284], ["Ga", 0.1667, 0.1667, 0.4284], ["Ga", 0.3333, 0.5, 0.4284], ["Ga", 0.5, 0.8333, 0.4284], ["Ga", 0.5, 0.3333, 0.4284], ["Ga", 0.6667, 0.6667, 0.4284], ["Ga", 0.8333, 1.0, 0.4284], ["Ga", 0.6667, 0.1667, 0.4284], ["Ga", 0.8333, 0.5, 0.4284], ["Ga", 0.0, 0.8333, 0.4284], ["Ga", 1.0, 0.3333, 0.4284], ["N", 0.0, 0.5, 0.4149], ["N", 0.1667, 0.8333, 0.4149], ["N", 0.0, 0.0, 0.4149], ["N", 0.1667, 0.3333, 0.4149], ["N", 0.3333, 0.6667, 0.4149], ["N", 0.3333, 0.1667, 0.4149], ["N", 0.5, 0.5, 0.4149], ["N", 0.6667, 0.8333, 0.4149], ["N", 0.5, 0.0, 0.4149], ["N", 0.6667, 0.3333, 0.4149], ["N", 0.8333, 0.6667, 0.4149], ["N", 0.8333, 0.1667, 0.4149], ["Ga", 0.0, 0.5, 0.3735], ["Ga", 0.1667, 0.8333, 0.3735], ["Ga", 0.0, 0.0, 0.3735], ["Ga", 0.1667, 0.3333, 0.3735], ["Ga", 0.3333, 0.6667, 0.3735], ["Ga", 0.3333, 0.1667, 0.3735], ["Ga", 0.5, 0.5, 0.3735], ["Ga", 0.6667, 0.8333, 0.3735], ["Ga", 0.5, 0.0, 0.3735], ["Ga", 0.6667, 0.3333, 0.3735], ["Ga", 0.8333, 0.6667, 0.3735], ["Ga", 0.8333, 0.1667, 0.3735], ["N", 0.1667, 0.6667, 0.36], ["N", 0.3333, 1.0, 0.36], ["N", 0.1667, 0.1667, 0.36], ["N", 0.3333, 0.5, 0.36], ["N", 0.5, 0.8333, 0.36], ["N", 0.5, 0.3333, 0.36], ["N", 0.6667, 0.6667, 0.36], ["N", 0.8333, 1.0, 0.36], ["N", 0.6667, 0.1667, 0.36], ["N", 0.8333, 0.5, 0.36], ["N", 0.0, 0.8333, 0.36], ["N", 1.0, 0.3333, 0.36], ["H", 0.3333, 1.0, 0.3384], ["H", 0.1667, 0.1667, 0.3384], ["H", 0.3333, 0.5, 0.3384], ["H", 0.5, 0.8333, 0.3384], ["H", 0.6667, 0.6667, 0.3384], ["H", 0.6667, 0.1667, 0.3384], ["H", 0.8333, 0.5, 0.3384], ["H", 0.0, 0.8333, 0.3384], ["H", 1.0, 0.3333, 0.3384], ["Ga", 0.9947, 0.499, 0.9967], ["Ga", 0.173, 0.8316, 0.9971], ["Ga", 0.9999, 0.9904, 0.9971], ["Ga", 0.1602, 0.3282, 0.0003], ["Ga", 0.3331, 0.6633, 0.0024], ["Ga", 0.3306, 0.161, 0.0027], ["Ga", 0.4964, 0.4965, 0.001], ["Ga", 0.6698, 0.8326, 0.9983], ["Ga", 0.502, 0.9978, 0.0003], ["Ga", 0.6612, 0.3311, 0.0007], ["Ga", 0.8323, 0.6663, 0.0008], ["Ga", 0.8394, 0.1656, 0.9996], ["N", 0.1632, 0.6614, 0.0123], ["N", 0.3353, 0.9953, 0.0141], ["N", 0.1618, 0.1625, 0.0129], ["N", 0.3289, 0.4943, 0.014], ["N", 0.502, 0.8308, 0.0138], ["N", 0.498, 0.3321, 0.0148], ["N", 0.6629, 0.6646, 0.0132], ["N", 0.8371, 0.998, 0.0131], ["N", 0.6693, 0.1664, 0.0121], ["N", 0.83, 0.4962, 0.0134], ["N", 0.0049, 0.8281, 0.013], ["N", 0.9979, 0.3356, 0.0129], ["Ga", 0.1648, 0.6661, 0.0541], ["Ga", 0.3331, 0.9982, 0.055], ["Ga", 0.1647, 0.1656, 0.0545], ["Ga", 0.3326, 0.4989, 0.0552], ["Ga", 0.5012, 0.8333, 0.0549], ["Ga", 0.5002, 0.3336, 0.0555], ["Ga", 0.6663, 0.6671, 0.0546], ["Ga", 0.8344, 0.9995, 0.0542], ["Ga", 0.6672, 0.1667, 0.0544], ["Ga", 0.8336, 0.4998, 0.0545], ["Ga", 0.0015, 0.8333, 0.0542], ["Ga", 0.9995, 0.3344, 0.0544], ["N", 0.0, 0.5, 0.0684], ["N", 0.1667, 0.8333, 0.0684], ["N", 0.0, 0.0, 0.0684], ["N", 0.1667, 0.3333, 0.0684], ["N", 0.3333, 0.6667, 0.0684], ["N", 0.3333, 0.1667, 0.0684], ["N", 0.5, 0.5, 0.0684], ["N", 0.6667, 0.8333, 0.0684], ["N", 0.5, 0.0, 0.0684], ["N", 0.6667, 0.3333, 0.0684], ["N", 0.8333, 0.6667, 0.0684], ["N", 0.8333, 0.1667, 0.0684], ["Ga", 0.0, 0.5, 0.1098], ["Ga", 0.1667, 0.8333, 0.1098], ["Ga", 0.0, 0.0, 0.1098], ["Ga", 0.1667, 0.3333, 0.1098], ["Ga", 0.3333, 0.6667, 0.1098], ["Ga", 0.3333, 0.1667, 0.1098], ["Ga", 0.5, 0.5, 0.1098], ["Ga", 0.6667, 0.8333, 0.1098], ["Ga", 0.5, 0.0, 0.1098], ["Ga", 0.6667, 0.3333, 0.1098], ["Ga", 0.8333, 0.6667, 0.1098], ["Ga", 0.8333, 0.1667, 0.1098], ["N", 0.1667, 0.6667, 0.1233], ["N", 0.3333, 1.0, 0.1233], ["N", 0.1667, 0.1667, 0.1233], ["N", 0.3333, 0.5, 0.1233], ["N", 0.5, 0.8333, 0.1233], ["N", 0.5, 0.3333, 0.1233], ["N", 0.6667, 0.6667, 0.1233], ["N", 0.8333, 1.0, 0.1233], ["N", 0.6667, 0.1667, 0.1233], ["N", 0.8333, 0.5, 0.1233], ["N", 0.0, 0.8333, 0.1233], ["N", 1.0, 0.3333, 0.1233], ["Ga", 0.1667, 0.6667, 0.1647], ["Ga", 0.3333, 1.0, 0.1647], ["Ga", 0.1667, 0.1667, 0.1647], ["Ga", 0.3333, 0.5, 0.1647], ["Ga", 0.5, 0.8333, 0.1647], ["Ga", 0.5, 0.3333, 0.1647], ["Ga", 0.6667, 0.6667, 0.1647], ["Ga", 0.8333, 1.0, 0.1647], ["Ga", 0.6667, 0.1667, 0.1647], ["Ga", 0.8333, 0.5, 0.1647], ["Ga", 0.0, 0.8333, 0.1647], ["Ga", 1.0, 0.3333, 0.1647], ["N", 0.0, 0.5, 0.1782], ["N", 0.1667, 0.8333, 0.1782], ["N", 0.0, 0.0, 0.1782], ["N", 0.1667, 0.3333, 0.1782], ["N", 0.3333, 0.6667, 0.1782], ["N", 0.3333, 0.1667, 0.1782], ["N", 0.5, 0.5, 0.1782], ["N", 0.6667, 0.8333, 0.1782], ["N", 0.5, 0.0, 0.1782], ["N", 0.6667, 0.3333, 0.1782], ["N", 0.8333, 0.6667, 0.1782], ["N", 0.8333, 0.1667, 0.1782], ["Ga", 0.0, 0.5, 0.2196], ["Ga", 0.1667, 0.8333, 0.2196], ["Ga", 0.0, 0.0, 0.2196], ["Ga", 0.1667, 0.3333, 0.2196], ["Ga", 0.3333, 0.6667, 0.2196], ["Ga", 0.3333, 0.1667, 0.2196], ["Ga", 0.5, 0.5, 0.2196], ["Ga", 0.6667, 0.8333, 0.2196], ["Ga", 0.5, 0.0, 0.2196], ["Ga", 0.6667, 0.3333, 0.2196], ["Ga", 0.8333, 0.6667, 0.2196], ["Ga", 0.8333, 0.1667, 0.2196], ["N", 0.1667, 0.6667, 0.2331], ["N", 0.3333, 1.0, 0.2331], ["N", 0.1667, 0.1667, 0.2331], ["N", 0.3333, 0.5, 0.2331], ["N", 0.5, 0.8333, 0.2331], ["N", 0.5, 0.3333, 0.2331], ["N", 0.6667, 0.6667, 0.2331], ["N", 0.8333, 1.0, 0.2331], ["N", 0.6667, 0.1667, 0.2331], ["N", 0.8333, 0.5, 0.2331], ["N", 0.0, 0.8333, 0.2331], ["N", 1.0, 0.3333, 0.2331], ["H", 0.3333, 1.0, 0.2547], ["H", 0.1667, 0.1667, 0.2547], ["H", 0.3333, 0.5, 0.2547], ["H", 0.5, 0.8333, 0.2547], ["H", 0.6667, 0.6667, 0.2547], ["H", 0.6667, 0.1667, 0.2547], ["H", 0.8333, 0.5, 0.2547], ["H", 0.0, 0.8333, 0.2547], ["H", 1.0, 0.3333, 0.2547], ["O", 0.1381, 0.177, 0.6714], ["O", 0.1565, 0.6212, 0.7085], ["O", 0.1385, 0.7433, 0.8042], ["O", 0.8051, 0.5337, 0.9123], ["Al", 0.4483, 0.6684, 0.9008], ["Al", 0.7332, 0.4736, 0.8776], ["Al", 0.6931, 0.0045, 0.9463], ["O", 0.0362, 0.8942, 0.6837], ["Nd", 0.0319, 0.7653, 0.8473], ["Al", 0.3523, 0.0508, 0.6446], ["Al", 0.1132, 0.1083, 0.8093], ["O", 0.997, 0.0715, 0.7266], ["Al", 0.4213, 0.2232, 0.7], ["Al", 0.8505, 0.1416, 0.7866], ["Al", 0.1092, 0.3799, 0.8144], ["O", 0.6842, 0.0215, 0.805], ["O", 0.5768, 0.1101, 0.7633], ["Al", 0.3037, 0.648, 0.8474], ["O", 0.0742, 0.146, 0.9171], ["O", 0.5017, 0.6604, 0.6832], ["Al", 0.5703, 0.0945, 0.8013], ["O", 0.444, 0.4841, 0.6338], ["O", 0.0343, 0.6677, 0.7474], ["Al", 0.5355, 0.9586, 0.7349], ["Al", 0.3087, 0.7943, 0.7958], ["Al", 0.4844, 0.6565, 0.6476], ["Nd", 0.8069, 0.4384, 0.8077], ["O", 0.2624, 0.1205, 0.7173], ["O", 0.4461, 0.4579, 0.9618], ["O", 0.7034, 0.0318, 0.9113], ["Nd", 0.3422, 0.0917, 0.7604], ["O", 0.5814, 0.8354, 0.7415], ["O", 0.4453, 0.6458, 0.8639], ["Al", 0.8766, 0.5153, 0.6501], ["O", 0.4018, 0.802, 0.9115], ["O", 0.9128, 0.1073, 0.8621], ["Nd", 0.0465, 0.5807, 0.9049], ["O", 0.0128, 0.955, 0.9601], ["O", 0.2435, 0.7494, 0.8658], ["O", 0.355, 0.9079, 0.7331], ["Al", 0.1677, 0.4902, 0.6438], ["Al", 0.3113, 0.4897, 0.9486], ["O", 0.5415, 0.2776, 0.7285], ["O", 0.8968, 0.5218, 0.8608], ["Al", 0.6403, 0.7226, 0.7529], ["Al", 0.0156, 0.7506, 0.7792], ["O", 0.8171, 0.8024, 0.7578], ["Al", 0.3742, 0.8221, 0.9479], ["O", 0.4446, 0.1217, 0.6755], ["O", 0.5271, 0.9734, 0.9612], ["O", 0.4018, 0.2714, 0.915], ["O", 0.3291, 0.1921, 0.632], ["O", 0.3582, 0.2768, 0.8587], ["Al", 0.4691, 0.5275, 0.7054], ["O", 0.9827, 0.3348, 0.9073], ["O", 0.0221, 0.506, 0.6331], ["O", 0.7009, 0.8307, 0.8403], ["O", 0.3275, 0.5034, 0.7299], ["O", 0.5162, 0.6172, 0.7787], ["Al", 0.6963, 0.2284, 0.7382], ["Al", 0.9607, 0.5141, 0.7196], ["Al", 0.0029, 0.2379, 0.9353], ["O", 0.6959, 0.8569, 0.9598], ["Nd", 0.6815, 0.1536, 0.6623], ["O", 0.2355, 0.8435, 0.9595], ["O", 0.6036, 0.4042, 0.7824], ["O", 0.9568, 0.5007, 0.9579], ["O", 0.1855, 0.8992, 0.6331], ["O", 0.6186, 0.701, 0.9038], ["O", 0.6395, 0.2334, 0.8239], ["O", 0.8824, 0.1426, 0.6824], ["O", 0.3212, 0.6413, 0.6317], ["Al", 0.186, 0.4796, 0.7083], ["O", 0.3509, 0.1619, 0.965], ["O", 0.2828, 0.1867, 0.7954], ["Al", 0.3508, 0.5701, 0.7661], ["O", 0.8521, 0.158, 0.6306], ["O", 0.6072, 0.5653, 0.73], ["O", 0.6211, 0.798, 0.6311], ["O", 0.4075, 0.7508, 0.8185], ["O", 0.6263, 0.2942, 0.8822], ["Al", 0.3932, 0.9023, 0.8805], ["Nd", 0.7552, 0.1714, 0.8758], ["Al", 0.8003, 0.4973, 0.9483], ["O", 0.2497, 0.4495, 0.7914], ["Al", 0.9602, 0.9641, 0.7575], ["O", 0.824, 0.1684, 0.7504], ["O", 0.0134, 0.3684, 0.7202], ["O", 0.2902, 0.6923, 0.7651], ["Al", 0.641, 0.4408, 0.7465], ["O", 0.5409, 0.958, 0.8584], ["O", 0.1562, 0.4846, 0.8454], ["Al", 0.2153, 0.7382, 0.7364], ["O", 0.8983, 0.6803, 0.6349], ["O", 0.797, 0.4167, 0.7424], ["O", 0.6412, 0.1011, 0.711], ["Nd", 0.1997, 0.0235, 0.9283], ["O", 0.8531, 0.804, 0.8742], ["O", 0.8802, 0.49, 0.686], ["Al", 0.4698, 0.317, 0.9483], ["O", 0.0595, 0.7974, 0.9068], ["Al", 0.9803, 0.1406, 0.6516], ["Al", 0.2971, 0.3243, 0.6544], ["Nd", 0.8436, 0.799, 0.9259], ["O", 0.2216, 0.4487, 0.6746], ["O", 0.9772, 0.9875, 0.6323], ["O", 0.0309, 0.9663, 0.8329], ["Nd", 0.158, 0.2886, 0.8768], ["O", 0.8057, 0.645, 0.9626], ["O", 0.3935, 0.9736, 0.7992], ["O", 0.8524, 0.1551, 0.9598], ["O", 0.7285, 0.3651, 0.6345], ["O", 0.136, 0.2515, 0.8288], ["Al", 0.1044, 0.0561, 0.6993], ["O", 0.1484, 0.3505, 0.9605], ["O", 0.9348, 0.3115, 0.8024], ["Nd", 0.4324, 0.4003, 0.8147], ["O", 0.4896, 0.0303, 0.6299], ["O", 0.0939, 0.9298, 0.7687], ["O", 0.3624, 0.0371, 0.8889], ["Al", 0.66, 0.6959, 0.8668], ["O", 0.3458, 0.6576, 0.9624], ["O", 0.6407, 0.3537, 0.9607], ["O", 0.4151, 0.3678, 0.686], ["O", 0.9688, 0.0778, 0.7856], ["O", 0.1483, 0.3254, 0.6297], ["O", 0.887, 0.6709, 0.8054], ["Al", 0.5815, 0.8801, 0.83], ["Al", 0.0163, 0.8605, 0.6484], ["Al", 0.8816, 0.9454, 0.8516], ["O", 0.3032, 0.5127, 0.9127], ["Al", 0.921, 0.1794, 0.7187], ["Al", 0.4435, 0.2232, 0.8824], ["O", 0.645, 0.5366, 0.8563]]}, "definitions": "The barrier for holes is the channel's valence edge less the insulator's, and that for electrons is the insulator's conduction edge less the channel's. By our own rule, the glass's valence edge passes over one filled level for every 20 anions, which in oxides usually puts it 0.2 to 0.7 eV under the highest, and with nitrogen can put it further. Its conduction edge passes over up to as many empty levels that are spread over fewer than ten atoms.", "run_times": ["r²SCAN and HSE06 on the channel's crystal in our DFT code (4 atoms): 11 s on 16 vCPUs (Intel Xeon).", "melt, quench and vibrations of the glass with PET-MAD, 6 runs (115 atoms): 941 to 2,839 s each on 4 vCPUs (AMD EPYC, Intel Xeon).", "r²SCAN relaxation of the glass in our DFT code, 6 runs (115 atoms): 229 to 498 s each on 16 vCPUs (AMD EPYC, Intel Xeon).", "levels of the glass in our DFT code, once with HSE06 and twice with dielectric-dependent PBE0, 6 runs (115 atoms): 176 to 435 s each on 16 vCPUs (AMD EPYC, Intel Xeon).", "melt and quench of the insulator on the channel with PET-MAD, 10 runs (302 atoms): 724 to 2,618 s each on 16 vCPUs (AMD EPYC, Intel Xeon).", "r²SCAN relaxation of the stack in our DFT code, 10 runs (392 atoms): 469 to 1,526 s each on 16 vCPUs (AMD EPYC, Intel Xeon)."]}